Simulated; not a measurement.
{"formula": "Ba4B11O20F", "space_group": "Cmc2_1", "property": "an insulator's gap by GW with its levels iterated, and r²SCAN's screening held", "method": {"name": "evGW₀, starting from the crystal as relaxed in r²SCAN", "program": "Our DFT code; VASP 6.6.1", "in_general": "The quasiparticle levels are put back into the Green's function until they reproduce themselves, while the orbitals and the screening stay r²SCAN's. That suits s and p semiconductors, and fails where r²SCAN's bands are poor. Spin–orbit coupling and phonons are left out. On nine simple solids it missed measured gaps, with phonons' effect removed, by 0.1 eV on average and 0.4 at worst. Our DFT code calculates the first step and VASP the further cycles. Our own scripts extrapolate the first step in plane waves and k-points, add the cycles' change, and interpolate onto denser bands."}, "structure": {"cell": {"a": 18.841, "b": 10.727, "c": 8.648}, "sites": [["Ba", "4a", 0, 0.0845, 0], ["Ba", "4a", 0, 0.3283, 0.3689], ["Ba", "8b", 0.1728, 0.2519, 0.7037], ["B", "4a", 0, 0.3279, 0.7795], ["B", "8b", 0.0652, 0.4167, 0.0112], ["B", "8b", 0.148, 0.2536, 0.1033], ["B", "8b", 0.1627, 0.0993, 0.3143], ["B", "8b", 0.1798, 0.032, 0.0493], ["B", "8b", 0.19, 0.4671, 0.0295], ["O", "4a", 0, 0.2421, 0.6663], ["O", "4a", 0, 0.4761, 0.0544], ["O", "8b", 0.063, 0.369, 0.8481], ["O", "8b", 0.08, 0.3129, 0.1144], ["O", "8b", 0.1224, 0.4878, 0.5188], ["O", "8b", 0.1425, 0.1435, 0.0029], ["O", "8b", 0.1535, 0.0794, 0.4688], ["O", "8b", 0.1652, 0.0014, 0.214], ["O", "8b", 0.1713, 0.2185, 0.262], ["O", "8b", 0.203, 0.3409, 0.0395], ["O", "8b", 0.2434, 0.4471, 0.5291], ["F", "4a", 0, 0.0888, 0.2957]], "relaxed_in": "r²SCAN", "starting_structure": "a measured one from the Crystallography Open Database"}, "values": {"band_gap_by_evGW₀_in_eV": null, "least_direct_gap_by_evGW₀_in_eV": null}, "notes_on_the_results": {"notes": ["evGW₀: no result. GW on this cell needed more memory than we give it.", "Its first step, G₀W₀ from r²SCAN by our DFT code, gives a gap of 8.02 eV without spin–orbit coupling, with a numerical error of about ±0.10 eV."]}, "run_times": {"this_calculation": ["Our DFT code, G₀W₀@r²SCAN quasiparticle energies with their ground state, 2 runs (72 atoms): 42 s (1 k-point, 2,335 bands, 105 eV screening cutoff) and 2.2 min (4 k-points, 2,185 bands, 100 eV screening cutoff) on 16 vCPUs (Intel Xeon).", "Our DFT code, G₀W₀@r²SCAN quasiparticle energies with their ground state, 3 runs (72 atoms): from 83 s (1 k-point, 4,406 bands, 165 eV screening cutoff) to 7.0 min (1 k-point, 8,520 bands, 260 eV screening cutoff) on 60 vCPUs (Intel Xeon), summing to 12 min.", "Our DFT code, G₀W₀@r²SCAN quasiparticle energies with their ground state (72 atoms, 1 k-point, 2,185 bands, 100 eV screening cutoff): 89 s on 4 vCPUs (Intel Xeon).", "Our DFT code, r²SCAN single point with band energies (72 atoms, 16 k-points, bands at 3 k-points): 30 s on 16 vCPUs (Intel Xeon)."]}}